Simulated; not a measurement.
{"formula": "Rb2CuTaSe4", "space_group": "Fddd", "property": "point defect", "of": {"defect": "Mg on Cu's site"}, "method": {"name": "r²SCAN+rVV10 supercell at one k-point, searched from several starting structures in PBEsol, corrected for its size, and set against HSE06's band edges", "program": "VASP 6.6.1, with our DFT code for the band edges and the permittivity, and pydefect 0.10.1 for the correction"}, "notes": ["Charges from +1 to −1 were calculated, in a supercell of 48 atoms whose images lie 11.0 Å apart. There, at one mean-value k-point, away from Γ, VASP relaxed eleven defect structures with PBEsol, and then, with r²SCAN+rVV10, the best at each charge that the defect held. A relaxation stops, often at its first step in the second functional, once it is predicted to gain under 4 meV more in the first or 8 meV in the second, and that gain is counted. One that runs out of steps may have up to 50 meV left. The size correction (after Kumagai and Oba) uses a static permittivity of 6.3 to 7.5 by axis.", "Each charge's spin was chosen at a k-point that splits degenerate levels, and in PBEsol unless another came close there, so a higher one may be the true one. Only the nearest neighbours are listed, so longer bonds may be left out. HSE06 often makes so wide a gap too narrow, by a few tenths of an eV or, in the widest, by over 2 eV, so levels may lie further from one edge or both than is given, and one just inside the true gap may be missed. The edges' error also passes into the formation energies of charged states, and of those with a shallow or localised carrier.", "The remaining notes are on the crystal's structure and ground state.", "r²SCAN+rVV10 puts Cu's and Ag's filled d levels too high, so such a compound's gap is typically 0.6 to 1.1 eV too narrow, and can close."], "structure": {"origin_choice": 2, "cell": {"a": 5.737, "b": 13.816, "c": 24.436}, "sites": [["Rb", "16g", 0.125, 0.125, 0.4457], ["Cu", "8a", 0.125, 0.125, 0.125], ["Ta", "8b", 0.125, 0.125, 0.625], ["Se", "32h", 0.1198, 0.2747, 0.9314]], "relaxed_in": "r²SCAN+rVV10", "starting_structure": "a measured one from the Crystallography Open Database"}, "values": {"host_band_gap_eV": 2.91, "stable_charges": [1, 0, -1], "transition_levels": [{"charges": "+1/0", "above_valence_band_eV": 1.98, "below_conduction_band_eV": 0.93}, {"charges": "0/-1", "above_valence_band_eV": 2.6, "below_conduction_band_eV": 0.31}], "formation_energy_with_fermi_level_at_valence_band_top_eV": {"+1": -0.21, "0": 1.77, "-1": 4.36}, "formation_energy_with_fermi_level_in_mid_gap_eV": 1.24, "growth_for_these_energies": {"favours_the_defect": "most", "chemical_potentials_from_elements_at_0_K_eV": {"Mg": -1.87, "Cu": 0.0}, "in_equilibrium_with": ["elemental Cu", "solid Rb₃TaSe₄ (structure by analogy)", "solid MgSe from the Materials Project", "solid RbTa₂Se₄ from our own calculations"]}, "unpaired_electrons": {"+1": 0, "0": 1, "-1": 2}, "capture_of_a_carrier": {"charge_before": 0, "captures": "hole", "zero_phonon_line_eV": 1.98, "relaxation_energy_eV": 0.2, "mean_phonon_energy_meV": 22, "huang_rhys_factor": 8.9, "classical_barrier_to_nonradiative_capture_eV": 4.04, "emission_peak_if_radiative_eV": 1.78, "emission_width_at_300_K_eV": 0.24}}, "ground_state": {"method": "r²SCAN+rVV10", "program": "our DFT code", "energy_above_hull_meV_per_atom": 0, "magnetic_order": "none"}, "notes_on_the_results": {"notes": ["Aligned by the mean electrostatic potential, HSE06's valence-band top lies 0.42 eV below r²SCAN+rVV10's, and its conduction-band bottom 0.24 eV above r²SCAN+rVV10's, whose gap is 2.24 eV with the supercell's settings. These values leave out spin–orbit coupling, which narrows the ground state's gap by 0.04 eV. Unless it is said below, a deep level stays put while those edges move, so its depth changes by that edge's shift.", "At a charge of +1, it has 4 Se at 2.53 Å and 2 Ta at 3.03 Å, where Cu had 4 Se at 2.44 Å and 2 Ta at 2.87 Å. At a charge of 0, with one unpaired electron and 89% of the atoms' spin on two Ta, it has 4 Se at 2.52 Å and 2 Ta at 3.06 Å, where Cu had 4 Se at 2.44 Å and 2 Ta at 2.87 Å. At a charge of −1, with two unpaired electrons and 82% of the atoms' spin on two Ta, it has 4 Se at 2.55 Å and 2 Ta at 2.98 Å, where Cu had 4 Se at 2.44 Å and 2 Ta at 2.87 Å.", "At a charge of 0 the defect can capture a hole from the valence-band top, which frees 1.98 eV. The atoms then move, by 1.9 amu^½ Å in mass-weighted distance, and give 0.20 eV to phonons, so the emission peaks at 1.78 eV. Of that relaxation, 0.11 eV is the correction for the cell's size, mostly for the ions' polarisation beyond it. The motion and its forces are only those within the cell. By the forces that set off that motion, the phonons' mean energy is 22 meV, and so the Huang–Rhys factor is 8.9. That makes the band 0.16 eV wide at half its height in the cold, and 0.24 eV at 300 K. The two states' parabolas cross 4.0 eV up, which is the classical barrier to capture without light. Any error in HSE06's gap passes into these energies. Stiff modes rule the phonons' mean energy, so the Huang–Rhys factor is a lower bound. In our tests in GaN, this method's emission peaks were 0.15 to 0.9 eV too low.", "With the Fermi level less than 0.21 eV above the valence-band top its energy is below zero, so it would form until it had pushed the Fermi level back."], "on_the_method": {"known_error": "Twenty donors' levels were 0.15 eV from measured ones on average, but the seven deeper than 0.1 eV were 0.4 off and the worst 1.4; formation energies were 0.5 eV off for Schottky and Frenkel pairs, nearly all in halides, and a like calculation of neutral oxygen vacancies was 0.8 eV off."}}, "run_times": {"this_property": ["Our DFT code, r²SCAN single point, 2 runs (16 atoms): 17 s (20 k-points) and 29 s (80 k-points) on 4 vCPUs (AMD EPYC).", "Our DFT code, r²SCAN single point with band energies, 2 runs (16 atoms, 20 k-points): 12 s (bands at 27 k-points) and 17 s (bands at 64 k-points) on 16 vCPUs (AMD EPYC).", "Our DFT code, HSE06 single point with band energies (16 atoms, 24 k-points, bands at 4 k-points): 3.4 min on 16 vCPUs (Intel Xeon).", "Our DFT code, r²SCAN single point with band energies (16 atoms, 75 k-points, bands at 4 k-points): 32 s on 4 vCPUs (Intel Xeon).", "Our DFT code, r²SCAN DFPT Γ-point phonons, permittivity and Born charges with their ground state (16 atoms, 40 k-points, further k-points of its own for the field's response): 76 s on 16 vCPUs (Intel Xeon).", "pydefect, finite-size charge corrections, 13 runs: 2 to 3 s each on 4 vCPUs (AMD EPYC), summing to 33 s.", "Its runs, timed or not, include those on the perfect crystal, and any on an element, but not those behind its hull of competing phases."]}}